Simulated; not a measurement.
{"formula": "BaPaO3", "space_group": "Pm-3m", "property": "band gap", "method": {"name": "HSE06, without phonons or spin–orbit coupling", "program": "dft", "known_error": "We have no test on such magnets, and in our tests on four magnetic dioxides of actinides HSE06 missed the measured gap by 0.3 eV on average."}, "notes": ["Whether the gap is direct is judged in the zone of the magnetic cell, which is twice as large as the crystal's primitive cell and folds its bands.", "HSE06 with spin–orbit coupling isn't set up here for magnets.", "Spin–orbit coupling, which is left out, splits a partly filled f shell, and may change this gap markedly.", "The remaining notes are on the crystal's structure and ground state.", "A real form can lie above another if it is made at high pressure or temperature. DFT can also misrank two forms, as r²SCAN puts rutile above anatase, and hcp Co above bcc.", "Few compounds of Pa have been made, so a missing competing phase is likelier than usual.", "A partly filled 5f shell has several states in r²SCAN, and a calculation can end in one that is up to 0.1 eV per atom above the lowest, with another gap and another ranking of the magnetic orders.", "r²SCAN puts the filled 5f levels of protactinium too high and the empty ones too low, so the real gap may be much wider than r²SCAN's, as it was by 1.5 to 2 eV in our tests of three dioxides.", "The ground state's two gaps alone don't show whether spin–orbit coupling has inverted the bands.", "r²SCAN can choose the wrong magnetic order, or give one to a crystal that really has none."], "caution": "The crystal's structure or ground state is in some doubt; see the notes after the results.", "values": {"band_gap_eV": 1.46, "gap_type": "direct", "least_direct_gap_eV": 1.46, "band_gap_with_spin_orbit_eV": null, "sizes_of_the_largest_moments_within_atomic_spheres_μB": {"Pa": 0.74}}, "structure": {"cell": {"a": 4.49}, "sites": [["Ba", "1a", 0, 0, 0], ["Pa", "1b", 0.5, 0.5, 0.5], ["O", "3c", 0, 0.5, 0.5]], "relaxed_in": "r²SCAN", "starting_structure": "a calculated one from the Materials Project"}, "ground_state": {"method": "r²SCAN", "program": "dft", "energy_above_hull_meV_per_atom": 57, "band_gap_eV": 0.29, "band_gap_with_spin_orbit_eV": 0.18, "magnetic_order": "antiferromagnetic"}, "notes_on_the_results": {"notes": ["The remaining notes are on the crystal's structure and ground state.", "The crystal lies 57 meV per atom above another structure of this formula, one built by analogy with a form of BaUO₃, in space group Pnma.", "The ground state's moments on protactinium are the spins alone, without the orbital moments that spin–orbit coupling brings. The real moments on protactinium, and their order, may be quite different, or they may vanish."]}, "run_times": {"this_property": ["HSE06 single point with band energies, 2 runs (10 atoms, 4×4×4 k-mesh, spin-polarised): 31 s (bands at 1 k-point) and 77 s (bands at 2 k-points) on 16 vCPUs (AMD EPYC).", "PBEsol+U single point (10 atoms, 16 k-points, spin-polarised): 4 s on 4 vCPUs (Intel Xeon 6975P-C).", "HSE06 single point (10 atoms, 4×4×4 k-mesh, spin-polarised): 47 s on 16 vCPUs (Intel Xeon).", "Together these used 42 vCPU-minutes."]}}